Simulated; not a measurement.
{"formula": "BaCeNiSe4", "space_group": "P2_1/m", "property": "orbital make-up of the electronic states", "method": {"name": "r²SCAN+rVV10, with Löwdin's projections of the states", "program": "our DFT code", "known_error": "In our tests on 61 crystals, our DFT code and VASP agreed within 0.05 eV on a centre and 1 point on a share nine times in ten, but another choice of orbitals often changes a share by 10 to 60% of itself, and typically moves a centre by 0.1 eV, or by 0.3 for an early metal's d and 0.7 for a metal's p."}, "notes": ["Our DFT code projects the states on free atoms' orbitals, made orthogonal by Löwdin's method, and our own script averages over energy, so counts and shares are approximate.", "A shell's centre is the mean energy of the middle 80% of its filled states, over all its element's atoms, and its marks are the means around their 10% and 90% points. Its count includes its share of the bonds, so a formally empty shell has one too.", "Energies are from the Fermi level, and states are counted down to −12 eV, or −17 for Ba 5p, Ce 5d and Se 4p. A shell may have gaps between its marks, so its centre is a mean and needn't be a level. Weight in a distant band can pull a mark far out, and the centre too.", "Densities of states are of both spins, and are converged to about 5%, except beside narrow peaks and in dips. Those at the Fermi level are averaged over about 0.1 eV, so beside a steep edge they take in its tail.", "The rest of the states lies in shells that aren't named, such as most elements' outer s, or in no orbital, as between the atoms. Most metals' empty p shells aren't projected on, so their neighbours' counts and shares take in part of that weight.", "The empty d shell of Ba is projected on for the shares, and not for the counts.", "The d shells of Ba and Ce are wide enough to take in part of the neighbours' states, so their weight in the filled states and at the Fermi level can be too high.", "These states are calculated without spin–orbit coupling, which would split Ba 5p, Ce 4f and Se 4p.", "The remaining notes are on the crystal's structure and ground state.", "r²SCAN leaves the 4f electron of trivalent Ce at the Fermi level, which can make an insulator a metal. A partly filled 4f shell has several states in r²SCAN, and a calculation can end in one that is up to 0.1 eV per atom above the lowest.", "Without a U, r²SCAN+rVV10 can turn an insulating sulfide or selenide with moments into a metal, as r²SCAN did GaV₄S₈ in our tests, though most such metals had no gap in HSE06 either.", "r²SCAN+rVV10 can give a metal moments that are too large, or that the real one lacks, and can choose the wrong order."], "values": {"filled_shells": {"Ba 5p": {"electrons_per_atom": 6.0, "centre_eV": -12.98, "lower_mark_eV": -13.8, "upper_mark_eV": -12.0}, "Ce 5d": {"electrons_per_atom": 2.0, "centre_eV": null, "lower_mark_eV": null, "upper_mark_eV": -1.2}, "Ce 4f": {"electrons_per_atom": 1.2, "centre_eV": -0.53, "lower_mark_eV": -2.1, "upper_mark_eV": 0.0}, "Ni 3d": {"electrons_per_atom": 8.6, "centre_eV": -2.5, "lower_mark_eV": -4.1, "upper_mark_eV": -0.8}, "Se 4p": {"electrons_per_atom": 4.7, "centre_eV": -2.71, "lower_mark_eV": -4.5, "upper_mark_eV": -1.0}}, "states_at_the_fermi_level_per_eV_per_atom": 0.53, "mean_states_per_eV_per_atom_in_ranges_from_the_fermi_level": {"−1.5 to 0 eV": 0.76, "−0.3 to 0 eV": 0.34, "0 to 0.3 eV": 0.29, "0 to 1.5 eV": 1.27}, "shares_at_the_fermi_level_percent": {"Ce 4f": 73, "Se 4p": 15, "Ni 3d": 9, "Ce 5d": 1, "Ba 5d": 1, "the rest": 1}, "states_at_the_fermi_level_per_eV_per_atom_of_its_element": {"Ba 5d": 0.034, "Ce 5d": 0.036, "Ce 4f": 2.72, "Ni 3d": 0.35, "Se 4p": 0.14}}, "structure": {"cell": {"a": 7.064, "b": 6.096, "c": 8.916, "beta": 108.3}, "sites": [["Ba", "2e", 0.2396, 0.25, 0.4336], ["Ce", "2e", 0.2378, 0.25, 0.9408], ["Ni", "2e", 0.7407, 0.25, 0.8071], ["Se", "2e", 0.9093, 0.25, 0.0807], ["Se", "2e", 0.9273, 0.25, 0.6328], ["Se", "4f", 0.4869, 0.5062, 0.7742]], "relaxed_in": "r²SCAN+rVV10", "starting_structure": "a calculated one from the Alexandria database"}, "ground_state": {"method": "r²SCAN+rVV10", "program": "our DFT code", "energy_above_hull_meV_per_atom": 53, "magnetic_order": "antiferromagnetic"}, "notes_on_the_results": {"notes": ["Part of Ce 5d lies far down, among the s bands, which pull its lower mark down to −12.0 eV, and can pull its centre too, which comes out at −3.68 eV, so neither is given as a value.", "Within 1.5 eV of the Fermi level the density of states, per eV and atom and averaged over about 0.1 eV, is highest (3.58) at +1.35 eV. Within 1.5 eV of the Fermi level it is lowest (0.17) at −0.20 eV."]}, "run_times": {"this_property": ["Our DFT code, r²SCAN+rVV10 single point with density of states, 2 runs (14 atoms, 180 k-points, 880-point k-mesh for the density of states, spin-polarised): 18 to 23 min each on 32 vCPUs (Intel Xeon).", "Of these, the runs added for the analysis of the shells (methods run: r²SCAN+rVV10) used 12 vCPU-hours.", "Of these, the runs added for the analysis of the Fermi level (methods run: r²SCAN+rVV10) used 9.7 vCPU-hours.", "A calculation may also rest on runs that weren't added for it."]}}